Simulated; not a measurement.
{"film": "amorphous Ga–Zn oxide (Ga:Zn = 1:1)", "defect": "none", "method": "Plane-wave PAW DFT in VASP 6.6.1, with the potentials In_d, Ga_d_GW, Zn, O and H, at 450 eV, in a periodic amorphous cell of about 72 metal atoms, made self-consistent at the one k-point (¼, ¼, ¼). Each run begins with a rough one in PBEsol, which in a charged cell gives a BRMIX warning, as it starts from neutral atoms. Every run is a single point at a structure that r²SCAN relaxed in our DFT code, in a cell that a learned potential had quenched. r²SCAN and LAK are meta-GGAs, and HSE06 is a screened hybrid. A quadrupole coupling, as NMR sees it, is C_Q = eQV_zz/h, where V_zz is the largest principal value in size of the electric field gradient at the nucleus, with the atoms at rest and no spin. η is that tensor's asymmetry, from 0 to 1, and near 1 the sign of C_Q means little. Q is 2.85783 for ²H, −25.58 for ¹⁷O, 772 for ¹¹⁵In, 107 for ⁷¹Ga and 122 for ⁶⁷Zn, in mb (Pyykkö, Mol. Phys. 116, 1328, 2018), the last good to 8%. The cores are frozen, so their polarisation is left out. Semicore r²SCAN frees the s and p shells under the metals' d shells, with their _sv_GW potentials at 520 eV. In, Ga and Zn count as bonded to O within 2.65, 2.35 and 2.5 Å, and to H within 2.45, 2.2 and 2.25, and H to O within 1.3.", "film's_making": "The film is modelled by 8 cubic, periodic and stoichiometric cells of 162 atoms, with no surface and no hydrogen of their own. A learned potential cooled each from a melt, at 10 K/ps from 1,900 to 700 K, at no pressure. r²SCAN relaxed the cells to zero pressure, though a cube keeps a shear stress of about 1 GPa, and aged them: it put a vacancy (neutral, and +2) or a proton at each O, or a hydride beside each metal atom, relaxed, undid that and relaxed again, and kept any form that was over 0.04 eV lower with no O–O or metal–metal bond. A wider search can still find lower ones. A sputtered or ALD film isn't made so, and its structure may differ.", "known_errors": "Against PySCF's r²SCAN with all electrons in 11 small molecules, the gradients at In, Ga and Zn were on average 10 to 12% too small with the usual potentials, and 2 to 4% with semicore ones, which free the next s and p shells. With either they were about 4% too small at O, and 3% too large at H. In four cells of amorphous InGaZnO₄, semicore potentials raised In's by 10%, Ga's by 9% and Zn's by 4%. No value here is corrected for that. In five defects' cells with the usual potentials, a cutoff of 600 eV or four k-points moved an element's in r²SCAN by under 1% on average. No larger cell was tried, and no second code has repeated a film.", "lab_check": "Against seven measured couplings of Zn, Ga and O in crystalline oxides and hydroxides, r²SCAN's median miss was 20%, which misses our bar of 15%, LAK's 20% and HSE06's 18%. r²SCAN's were 20 to 26% too small at three Ga, 43% at the one Zn, and up to 17% too large at three O. With semicore potentials, which we tried afterwards, its median miss was 18%. We found none at In or H, or in a film.", "series": "Quadrupole couplings: perfect cells of amorphous Ga–Zn oxide (Ga:Zn = 1:1)", "cell": {"name": "cell 4", "atoms": "Ga36 Zn36 O90", "side_Å": 12.64, "film's_density_g/cm³": 5.17}, "⁷¹Ga": {"columns": "the atom (and its neighbours), its shortest and longest bonds in Å, C_Q in MHz in r²SCAN, LAK, HSE06 and semicore r²SCAN, and η in r²SCAN", "rows": ["0 (5 O) 1.81 2.07 -17.2 -17.4 -18.0 -18.8 0.04", "1 (4 O) 1.81 1.90 19.1 19.0 19.7 20.3 0.77", "2 (4 O) 1.82 1.87 -13.5 -13.4 -14.0 -14.6 0.26", "3 (4 O) 1.81 1.87 7.2 7.2 7.5 7.5 0.72", "4 (4 O) 1.81 1.99 29.3 29.7 30.5 31.7 0.64", "5 (4 O) 1.84 1.92 15.0 15.0 15.6 16.7 0.74", "6 (4 O) 1.81 1.90 15.1 15.2 16.0 16.4 0.55", "7 (4 O) 1.82 1.88 11.0 11.0 11.5 11.6 0.25", "8 (4 O) 1.84 1.88 14.8 14.9 15.7 16.6 0.32", "9 (4 O) 1.82 1.88 9.5 9.6 10.0 10.8 0.95", "10 (5 O) 1.89 2.10 -20.2 -20.3 -21.0 -22.1 0.83", "11 (4 O) 1.82 1.96 -28.7 -28.8 -30.3 -31.5 0.41", "12 (4 O) 1.80 1.89 18.8 18.9 19.6 20.4 0.47", "13 (4 O) 1.84 1.89 -10.2 -10.2 -10.6 -11.4 0.08", "14 (5 O) 1.90 1.99 15.5 15.5 15.9 17.1 0.44", "15 (4 O) 1.78 1.89 -18.6 -18.6 -19.5 -20.9 0.71", "16 (4 O) 1.80 1.90 -12.2 -12.2 -12.8 -13.1 0.85", "17 (4 O) 1.77 1.90 -26.1 -26.2 -27.3 -28.8 0.79", "18 (4 O) 1.78 1.88 -16.0 -16.1 -16.8 -17.6 0.39", "19 (4 O) 1.78 1.89 18.0 18.1 18.9 19.4 0.93", "20 (4 O) 1.82 1.88 13.5 13.4 13.8 14.8 0.87", "21 (4 O) 1.84 1.89 16.4 16.3 17.1 17.7 0.97", "22 (4 O) 1.79 1.93 -25.5 -25.6 -26.7 -28.3 0.07", "23 (5 O) 1.90 2.05 9.7 9.8 10.1 10.7 0.41", "24 (4 O) 1.80 1.88 -9.9 -9.8 -10.3 10.7 0.98", "25 (5 O) 1.83 2.19 -17.2 -17.5 -18.0 -18.7 0.49", "26 (4 O) 1.79 1.88 15.0 14.9 15.5 16.0 0.83", "27 (5 O) 1.86 2.23 -16.4 -16.5 -16.8 -17.8 0.78", "28 (4 O) 1.81 1.91 18.8 18.7 19.5 20.7 0.60", "29 (4 O) 1.85 1.93 17.9 18.0 18.4 19.4 0.92", "30 (5 O) 1.86 2.14 12.7 12.7 13.0 14.2 0.53", "31 (5 O) 1.86 2.08 6.8 7.0 7.1 7.4 0.36", "32 (4 O) 1.82 1.86 9.9 9.9 10.3 11.3 0.95", "33 (4 O) 1.83 1.92 13.2 13.3 13.7 14.2 0.85", "34 (4 O) 1.81 1.89 16.7 16.7 17.4 18.1 0.69", "35 (4 O) 1.80 1.90 13.4 13.4 14.0 15.0 0.98"], "mean_size_of_C_Q_MHz": {"all": {"r²SCAN": 15.8, "LAK": 15.9, "HSE06": 16.5, "semicore r²SCAN": 17.3}, "the 28 with 4 O": {"r²SCAN": 16.2, "LAK": 16.2, "HSE06": 16.9, "semicore r²SCAN": 17.7}, "the 8 with 5 O": {"r²SCAN": 14.5, "LAK": 14.6, "HSE06": 15.0, "semicore r²SCAN": 15.9}}}, "⁶⁷Zn": {"columns": "the atom (and its neighbours), its shortest and longest bonds in Å, C_Q in MHz in r²SCAN, LAK, HSE06 and semicore r²SCAN, and η in r²SCAN", "rows": ["36 (4 O) 1.85 2.12 26.3 26.7 27.0 26.8 0.65", "37 (4 O) 1.96 2.09 12.5 12.9 13.0 13.3 0.28", "38 (5 O) 1.92 2.32 -19.0 19.3 -19.7 -20.1 0.99", "39 (4 O) 1.92 2.02 -19.8 -20.1 -20.5 -20.1 0.71", "40 (4 O) 1.86 2.11 -32.5 -32.7 -33.9 -33.3 0.57", "41 (4 O) 1.89 2.04 13.5 13.7 13.9 13.2 0.45", "42 (4 O) 1.89 2.21 -34.3 -34.6 -35.5 -35.6 0.89", "43 (4 O) 1.86 2.00 -13.8 -14.0 -14.6 -14.7 0.64", "44 (5 O) 1.92 2.36 16.5 16.8 17.0 16.5 0.68", "45 (4 O) 1.92 2.08 23.3 23.5 23.4 24.8 0.55", "46 (5 O) 1.98 2.12 18.0 18.5 18.0 18.6 0.74", "47 (4 O) 1.95 2.03 12.6 12.8 12.7 14.1 0.63", "48 (4 O) 1.95 2.01 -13.1 -13.4 -13.5 -13.4 0.98", "49 (4 O) 1.96 1.99 -7.8 -8.1 -8.1 -8.0 0.87", "50 (4 O) 1.88 2.28 35.3 36.1 36.0 35.6 0.35", "51 (5 O) 1.98 2.25 13.7 14.1 14.1 14.0 0.79", "52 (4 O) 1.92 2.14 30.9 31.6 31.4 32.5 0.13", "53 (4 O) 1.94 2.14 17.9 18.3 18.4 18.6 0.75", "54 (4 O) 1.90 2.04 23.4 23.8 23.9 23.5 0.51", "55 (5 O) 1.95 2.30 31.7 32.4 32.0 33.2 0.78", "56 (4 O) 1.87 2.28 37.2 37.7 37.9 38.3 0.71", "57 (4 O) 1.93 2.03 16.4 16.6 16.6 17.1 0.63", "58 (4 O) 1.89 2.01 -18.1 -18.3 -18.7 -19.0 0.41", "59 (4 O) 1.91 2.11 -31.0 -31.1 -32.5 -31.6 0.39", "60 (6 O) 2.00 2.27 15.8 16.1 15.9 15.9 0.36", "61 (5 O) 1.97 2.22 -14.0 -14.3 -14.3 -15.0 0.75", "62 (4 O) 1.95 2.01 19.2 19.6 19.5 20.8 0.86", "63 (4 O) 1.90 2.18 -33.5 -33.6 -35.2 -34.5 0.40", "64 (4 O) 1.91 2.08 22.7 23.0 23.0 23.9 0.30", "65 (4 O) 1.96 2.07 21.2 21.6 21.3 22.1 0.09", "66 (5 O) 1.91 2.28 34.7 35.3 34.9 35.6 0.59", "67 (4 O) 1.92 2.02 14.5 14.8 15.2 15.1 0.99", "68 (4 O) 1.93 2.03 15.6 15.7 16.0 16.4 0.91", "69 (5 O) 1.96 2.34 14.6 15.1 15.1 14.4 0.63", "70 (4 O) 1.94 2.14 18.3 18.6 18.5 19.9 0.46", "71 (4 O) 1.86 2.12 -27.6 -27.8 -29.2 -28.6 0.84"], "mean_size_of_C_Q_MHz": {"all": {"r²SCAN": 21.4, "LAK": 21.7, "HSE06": 22.0, "semicore r²SCAN": 22.2}, "the 27 with 4 O": {"r²SCAN": 21.9, "LAK": 22.2, "HSE06": 22.6, "semicore r²SCAN": 22.8}, "the 8 with 5 O": {"r²SCAN": 20.3, "LAK": 20.7, "HSE06": 20.6, "semicore r²SCAN": 20.9}}}, "¹⁷O": {"columns": "the atom (and its neighbours), its shortest and longest bonds in Å, C_Q in MHz in r²SCAN, LAK, HSE06 and semicore r²SCAN, and η in r²SCAN", "rows": ["72 (Ga2Zn) 1.85 1.97 4.77 4.36 4.99 4.77 0.88", "73 (GaZn3) 1.84 2.28 -3.30 -3.15 -3.44 -3.31 0.27", "74 (Ga3) 1.84 2.01 5.08 4.79 5.21 5.10 0.36", "75 (Ga3Zn) 1.87 2.27 3.09 2.93 3.20 3.11 0.36", "76 (GaZn2) 1.88 1.96 4.57 4.19 4.80 4.57 0.12", "77 (GaZn2) 1.81 1.95 4.87 4.54 5.06 4.87 0.42", "78 (Ga2Zn) 1.85 1.91 5.45 5.05 5.65 5.47 0.74", "79 (Ga3Zn) 1.85 2.25 3.72 3.57 3.85 3.73 0.75", "80 (GaZn2) 1.78 1.96 4.31 4.07 4.43 4.31 0.88", "81 (Ga2Zn) 1.79 1.94 5.46 5.09 5.65 5.47 0.56", "82 (Ga2Zn) 1.82 1.93 5.66 5.28 5.83 5.67 0.57", "83 (Ga3) 1.84 1.93 6.05 5.56 6.29 6.07 0.20", "84 (Ga2Zn) 1.80 1.98 4.55 4.14 4.79 4.56 0.46", "85 (GaZn2) 1.81 1.98 5.25 4.96 5.38 5.25 0.72", "86 (Ga2Zn2) 1.85 2.08 2.05 1.97 2.15 2.07 0.59", "87 (Ga2Zn) 1.85 1.92 5.93 5.55 6.11 5.94 0.03", "88 (Ga2Zn) 1.83 1.90 5.05 4.68 5.23 5.07 0.32", "89 (Ga2Zn) 1.84 2.11 -4.25 -3.99 -4.38 -4.26 0.95", "90 (Ga2Zn) 1.83 1.98 4.34 4.03 4.50 4.35 0.37", "91 (Ga2Zn) 1.85 2.03 3.30 3.16 3.39 3.30 0.40", "92 (Ga2Zn2) 1.90 2.00 1.63 1.58 1.68 1.64 0.57", "93 (Ga2Zn) 1.83 2.18 -5.78 -5.51 -6.01 -5.80 0.32", "94 (GaZn2) 1.78 1.95 5.10 4.68 5.31 5.11 0.68", "95 (Ga2Zn2) 1.89 2.28 4.09 3.95 4.18 4.08 0.72", "96 (Ga2Zn) 1.77 2.14 -5.01 -4.69 -5.20 -5.04 0.30", "97 (Ga3) 1.87 2.07 5.09 4.81 5.22 5.10 0.50", "98 (GaZn3) 1.89 2.08 -2.78 -2.63 -2.91 -2.78 0.26", "99 (Ga2Zn) 1.84 1.95 4.62 4.28 4.82 4.63 0.39", "100 (Ga2Zn) 1.85 1.94 5.59 5.31 5.72 5.60 0.48", "101 (GaZn2) 1.82 1.92 5.00 4.71 5.12 5.01 0.81", "102 (Ga2Zn2) 1.99 2.05 2.39 2.38 2.39 2.39 0.92", "103 (Ga2Zn2) 1.88 2.12 3.59 3.40 3.72 3.60 0.48", "104 (Ga2Zn) 1.83 1.97 4.70 4.41 4.90 4.71 0.71", "105 (GaZn3) 1.85 2.28 4.40 4.11 4.51 4.40 0.50", "106 (GaZn2) 1.84 1.92 4.96 4.54 5.16 4.97 0.70", "107 (Ga2Zn2) 1.88 2.11 2.75 2.50 2.89 2.76 0.31", "108 (GaZn3) 1.88 2.19 -3.26 -3.17 -3.35 -3.27 0.49", "109 (GaZn2) 1.86 2.04 4.30 4.17 4.39 4.30 0.47", "110 (Ga2Zn2) 1.92 2.14 3.17 3.03 3.24 3.16 0.58", "111 (Ga2Zn) 1.83 2.01 3.91 3.55 4.09 3.93 0.60", "112 (GaZn2) 1.81 2.01 4.97 4.68 5.10 4.97 0.83", "113 (GaZn2) 1.80 1.95 5.27 4.83 5.48 5.27 0.55", "114 (Ga2Zn) 1.84 2.07 5.74 5.31 5.96 5.76 0.41", "115 (Zn4) 1.87 2.28 -3.21 -2.92 -3.38 -3.21 0.61", "116 (GaZn3) 1.92 2.18 -2.47 -2.37 -2.57 -2.49 0.71", "117 (Ga2Zn2) 1.92 2.14 1.63 1.54 1.70 1.63 0.72", "118 (GaZn2) 1.83 1.98 4.83 4.54 5.03 4.84 0.05", "119 (GaZn3) 1.84 2.24 3.25 3.13 3.32 3.24 0.92", "120 (Ga2Zn) 1.81 2.09 -4.41 -4.12 -4.61 -4.44 0.94", "121 (Ga2Zn) 1.81 1.95 -4.47 -4.23 -4.59 -4.48 0.92", "122 (Ga2Zn) 1.82 1.96 5.82 5.46 6.01 5.82 0.24", "123 (GaZn3) 1.88 2.34 2.54 2.38 2.64 2.55 0.73", "124 (Ga3) 1.87 1.94 5.28 4.96 5.46 5.29 0.25", "125 (Ga2Zn) 1.84 2.03 3.71 3.47 3.83 3.71 0.47", "126 (GaZn2) 1.81 1.93 5.00 4.71 5.16 5.00 0.53", "127 (Zn4) 1.91 2.03 -2.44 2.33 -2.52 -2.43 0.97", "128 (Ga2Zn2) 1.86 2.14 -2.24 -2.08 -2.34 -2.25 0.69", "129 (GaZn3) 1.84 2.32 3.71 3.45 3.86 3.71 0.57", "130 (Ga2Zn) 1.81 1.95 5.21 4.90 5.34 5.22 0.18", "131 (Ga2Zn2) 1.89 2.28 3.00 2.84 3.12 3.01 0.92", "132 (Ga2Zn2) 1.89 2.09 -2.57 -2.49 -2.67 -2.58 0.29", "133 (GaZn3) 1.88 2.10 1.97 1.85 2.07 1.99 0.41", "134 (Ga3) 1.84 1.98 5.11 4.72 5.29 5.12 0.48", "135 (Ga2Zn2) 1.88 2.22 -3.18 -3.10 -3.28 -3.18 0.83", "136 (Ga2Zn) 1.80 1.95 4.66 4.41 4.81 4.67 0.93", "137 (Ga2Zn) 1.83 1.99 -4.78 -4.49 -5.00 -4.80 0.98", "138 (Zn4) 1.90 1.98 -1.34 -1.25 -1.38 -1.34 0.68", "139 (GaZn3) 1.90 2.08 1.70 1.64 1.75 1.70 0.54", "140 (Ga2Zn) 1.82 2.06 6.00 5.65 6.18 6.01 0.32", "141 (Ga2Zn) 1.81 1.97 4.96 4.53 5.20 4.97 0.74", "142 (Ga2Zn2) 1.85 2.36 3.64 3.37 3.82 3.65 0.84", "143 (GaZn2) 1.78 1.92 3.80 -3.40 3.99 3.80 0.95", "144 (GaZn3) 1.88 2.11 2.33 2.08 2.48 2.34 0.19", "145 (Zn4) 1.94 2.01 2.69 2.59 2.74 2.67 0.61", "146 (Ga2Zn) 1.85 1.96 5.80 5.42 6.01 5.81 0.68", "147 (Ga3Zn) 1.90 2.12 3.07 3.00 3.16 3.09 0.50", "148 (Ga2Zn2) 1.85 2.25 -3.46 -3.22 -3.66 -3.49 0.87", "149 (Ga2Zn) 1.83 1.94 4.95 4.51 5.19 4.96 0.26", "150 (Ga2Zn) 1.82 1.96 5.69 5.32 5.88 5.70 0.64", "151 (GaZn2) 1.86 1.93 4.80 4.45 4.96 4.80 0.73", "152 (GaZn3) 1.88 2.11 -2.54 -2.45 -2.64 -2.55 0.60", "153 (Ga2Zn) 1.81 2.01 4.93 4.67 5.07 4.94 0.92", "154 (GaZn2) 1.79 1.99 5.12 4.87 5.26 5.12 0.95", "155 (Ga2Zn) 1.81 2.00 5.18 4.84 5.36 5.18 0.49", "156 (GaZn2) 1.80 1.96 5.46 5.16 5.57 5.46 0.08", "157 (Ga2Zn2) 1.85 2.09 -3.07 -2.97 -3.20 -3.10 0.63", "158 (Ga2Zn2) 1.85 2.14 3.09 2.83 3.27 3.11 0.71", "159 (Ga3) 1.86 1.94 5.69 5.29 5.86 5.71 0.12", "160 (GaZn2) 1.82 1.96 5.11 4.61 5.33 5.12 0.48", "161 (Ga2Zn2) 1.88 2.30 -2.81 -2.74 -2.90 -2.81 0.41"], "mean_size_of_C_Q_MHz": {"all": {"r²SCAN": 4.13, "LAK": 3.87, "HSE06": 4.28, "semicore r²SCAN": 4.14}, "the 54 with 3 metals": {"r²SCAN": 4.99, "LAK": 4.66, "HSE06": 5.17, "semicore r²SCAN": 5.0}, "the 36 with 4 metals": {"r²SCAN": 2.84, "LAK": 2.69, "HSE06": 2.94, "semicore r²SCAN": 2.84}}}, "run_times": ["r²SCAN ground state, with core levels and field gradients, in VASP (162 atoms): 352 s on 16 vCPUs (AMD EPYC).", "LAK ground state, with core levels and field gradients, in VASP (162 atoms): 723 s on 16 vCPUs (AMD EPYC).", "HSE06 ground state, with core levels and field gradients, in VASP (162 atoms): 3,401 s on 16 vCPUs (AMD EPYC).", "semicore r²SCAN ground state, with core levels and field gradients, in VASP (162 atoms): 2,767 s on 16 vCPUs (AMD EPYC)."]}